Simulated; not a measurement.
{"formula": "Sc2HfIr2", "space_group": "P-3m1", "property": "relaxed structure and formation energy", "method": {"name": "r²SCAN", "program": "dft", "known_error": "On alloys and other crystals with few anions or none in our tests, it missed measured formation enthalpies by 0.05 eV per atom and volumes by 1.5% on average. Its competing phases and elements may have used any of our builds. Put on one zero, their energies agreed within 0.13 meV per atom in nine of ten, but about one magnetic run in fifty ended in another state."}, "notes": ["A learned potential took the relaxation's first steps, and DFT finished it. No distortion of lower symmetry was looked for, except any that an order of spins or orbitals brings, so the crystal may be unstable against one.", "The values with spin–orbit coupling rest on a further run, with no atom moved. All the others leave it out.", "The hull is built from a list of measured and predicted phases of these elements, in the same method. Most of those were relaxed by a learned potential and then loosely by DFT, which in a few left the potential's cell as it was.", "In our tests the cohesive energies of 22 transition metals missed by 0.4 eV per atom on average, and a compound carries its elements' errors in proportion.", "The states at the Fermi level are averaged over about 0.1 eV.", "The formation energy is relative to hcp Sc (ferromagnetic in r²SCAN, unlike the real metal; the moments lower that metal by about 40 meV per Sc atom), hcp Hf and fcc Ir.", "Our list of phases has no other structure of this formula, so none was compared."], "values": {"formation_energy_eV_per_atom": -0.945, "energy_above_hull_meV_per_atom": 33, "cohesive_energy_eV_per_atom": 6.68, "band_gap_eV": 0.0, "states_at_fermi_level_per_eV_per_atom": 0.52, "unenhanced_sommerfeld_coefficient_mJ_per_K2_per_mol_of_atoms": 1.23, "density_g_per_cm3": 11.0, "volume_Å3_per_atom": 19.7, "magnetic_order": "none", "formation_energy_with_spin_orbit_eV_per_atom": -0.94, "band_gap_with_spin_orbit_eV": 0.0, "states_at_fermi_level_with_spin_orbit_per_eV_per_atom": 0.56, "dimensions_of_bonding": 3, "is_polar": false, "nearest_neighbours_Å": {"Hf–Ir": 2.74, "Sc–Ir": 2.79}, "neighbours": {"Sc": "5 Ir (3 at 2.79, 1 at 2.82 and 1 at 2.88 Å), 3 Sc at 3.12 Å and 3 Hf at 3.24 Å", "Hf": "6 Ir at 2.74 Å and 6 Sc at 3.24 Å", "Ir": "3 Hf at 2.74 Å, 5 Sc (3 at 2.79, 1 at 2.82 and 1 at 2.88 Å) and 3 Ir at 3.16 Å"}, "lowest_mixture_of_other_formulas": [{"formula": "Sc2Hf2Ir3", "space_group": "R-3m", "share_of_atoms": 0.7, "formation_energy_eV_per_atom": -1.031, "structure_is_from": "Alexandria"}, {"formula": "Sc11Ir4", "space_group": "Fm-3m", "share_of_atoms": 0.214, "formation_energy_eV_per_atom": -0.746, "structure_is_from": "the Materials Project"}, {"formula": "ScIr", "space_group": "Pm-3m", "share_of_atoms": 0.086, "formation_energy_eV_per_atom": -1.122, "structure_is_from": "the Materials Project"}], "energy_above_that_mixture_meV_per_atom": 33}, "structure": {"cell": {"a": 4.467, "c": 5.702}, "sites": [["Sc", "2d", "1/3", "2/3", 0.3453], ["Hf", "1a", 0, 0, 0], ["Ir", "2d", "1/3", "2/3", 0.8397]], "relaxed_in": "r²SCAN", "before_relaxation": {"source": "a calculated one from the Alexandria database", "space_group": "P-3m1", "cell": {"a": 4.487, "c": 5.719}, "sites": [["Sc", "2d", "1/3", "2/3", 0.3455], ["Hf", "1a", 0, 0, 0], ["Ir", "2d", "1/3", "2/3", 0.8394]]}}, "notes_on_the_results": {"notes": ["No lower state came from starting with parallel or opposed spins."]}, "run_times": {"relaxation_and_ground_state": ["The learned potential PET-MAD, first guess at the structure, which DFT may not use (5 atoms): 12 s on 4 vCPUs (Intel Xeon).", "r²SCAN single point, 9 runs: from 8 s (5 atoms, 100 k-points, spin-polarised) to 18 s (10 atoms, 192 k-points, spin-polarised, light settings) on 4 vCPUs (AMD EPYC), summing to 1.8 min.", "r²SCAN single point, 2 runs (10 atoms, 192 k-points, spin-polarised, light settings): 12 to 14 s each on 16 vCPUs (AMD EPYC).", "r²SCAN relaxation (5 atoms, 525 k-points, 7 steps): 21 s on 4 vCPUs (AMD EPYC).", "r²SCAN relaxation (5 atoms, 972 k-points, 4 steps): 8 s on 16 vCPUs (AMD EPYC).", "r²SCAN single point with band energies (5 atoms, 525 k-points, bands at 231 k-points): 16 s on 4 vCPUs (AMD EPYC).", "r²SCAN single point with density of states (5 atoms, 240 k-points, 1,920-point k-mesh for the density of states): 11 s on 4 vCPUs (AMD EPYC).", "r²SCAN+SOC single point with density of states (5 atoms, 240 k-points, 1,920-point k-mesh for the density of states): 13 s on 16 vCPUs (AMD EPYC).", "Together these used 24 vCPU-minutes."]}}